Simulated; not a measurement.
{"formula": "SrSnSe2F", "space_group": "P4/nmm", "property": "electric field gradients and quadrupole couplings", "method": {"name": "r²SCAN", "program": "dft", "known_error": "In our tests on 74 crystals, 83 quadrupole couplings of various elements lay typically 10% from the measured ones, and within 25% four times in five, though small ones can be far off."}, "notes": ["The gradients are for atoms at rest. Vzz is the tensor's principal value of largest size. A coupling is the size of eQVzz/h, for the isotope's tabulated quadrupole moment Q (Stone, IAEA, INDC(NDS)-0833, 2021). A site's number counts its element's sites in the structure's order.", "Spin–orbit coupling is left out, which can move the gradients at and beside Sn. In our tests it moved some heavy elements' by next to nothing, and Bi's in Bi₂Se₃ by over half."], "caution": "Some of these results are doubtful; see the notes after them.", "values": {"sites": {"Sr": {"Vzz_1e21_V_per_m2": 1.61, "asymmetry": 0.0, "Vzz_axis": "along c", "isotope": "87Sr", "quadrupole_coupling_size_MHz": 11.9, "highest_NQR_line_MHz": 1.98}, "Sn": {"Vzz_1e21_V_per_m2": -15.0, "asymmetry": 0.0}, "Se1": {"Vzz_1e21_V_per_m2": -35.2, "asymmetry": 0.0}, "Se2": {"Vzz_1e21_V_per_m2": 28.9, "asymmetry": 0.0}, "F": {"Vzz_1e21_V_per_m2": 1.24, "asymmetry": 0.0}}}, "structure": {"origin_choice": 2, "cell": {"a": 4.001, "c": 15.12}, "sites": [["Sr", "2c", 0.25, 0.25, 0.0963], ["Sn", "2c", 0.25, 0.25, 0.6427], ["Se", "2c", 0.25, 0.25, 0.3975], ["Se", "2c", 0.25, 0.25, 0.8101], ["F", "2a", 0.75, 0.25, 0]], "relaxed_in": "r²SCAN", "starting_structure": "a calculated one from the Alexandria database"}, "ground_state": {"method": "r²SCAN", "program": "dft", "energy_above_hull_meV_per_atom": 44, "magnetic_order": "none"}, "notes_on_the_results": {"notes": ["At Sn, Se1, Se2 and F, a coarser mesh of k-points may change the gradient by up to a quarter, or by 0.04 × 10²¹ V/m² where it is small."]}, "run_times": {"this_property": ["r²SCAN single point with electric field gradients (10 atoms, 1,600 k-points): 17 s on 16 vCPUs (AMD EPYC).", "r²SCAN single point with electric field gradients (10 atoms, 726 k-points): 25 s on 4 vCPUs (AMD EPYC).", "Together these used 6.2 vCPU-minutes."]}}